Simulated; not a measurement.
{"formula": "LiBC2O4F2·2H2O", "space_group": "P2_1/c", "property": "band gap", "method": {"name": "HSE06, without phonons or spin–orbit coupling, but for the values that name the coupling", "program": "dft", "known_error": "In our tests on crystals other than halides to which it gave 4 to 6 eV, HSE06 missed 14 measured band gaps by 0.4 eV on average, nearly always too narrow, and 28 edges of absorption by as much, either way."}, "notes": ["Coordinates of k are in the reciprocal axes of the conventional cell."], "structure": {"cell": {"a": 9.473, "b": 12.531, "c": 5.291, "beta": 106.06}, "sites": [["Li", "4e", 0.2028, 0.2488, 0.472], ["H", "4e", 0.0993, 0.0932, 0.184], ["H", "4e", 0.2649, 0.0725, 0.2174], ["H", "4e", 0.3396, 0.0951, 0.7714], ["H", "4e", 0.4406, 0.1945, 0.8485], ["B", "4e", 0.3326, 0.6181, 0.9694], ["C", "4e", 0.0904, 0.6576, 0.9351], ["C", "4e", 0.1475, 0.5778, 0.1614], ["O", "4e", 0.0335, 0.1923, 0.6344], ["O", "4e", 0.079, 0.5434, 0.3055], ["O", "4e", 0.1969, 0.679, 0.8303], ["O", "4e", 0.1944, 0.1285, 0.2152], ["O", "4e", 0.2828, 0.5522, 0.1671], ["O", "4e", 0.3392, 0.1719, 0.7933], ["F", "4e", 0.3772, 0.5537, 0.7948], ["F", "4e", 0.4424, 0.686, 0.0995]], "relaxed_in": "r²SCAN+rVV10", "starting_structure": "a calculated one from the Materials Project"}, "values": {"band_gap_eV": 5.14, "gap_type": "direct", "valence_top_at": "zone-boundary point k = (0.5, 0, 0)", "conduction_bottom_at": "zone-boundary point k = (0.5, 0, 0)", "least_direct_gap_eV": 5.14, "band_gap_with_spin_orbit_eV": 5.14}, "ground_state": {"method": "r²SCAN+rVV10", "program": "dft", "energy_above_hull_meV_per_atom": 56, "band_gap_eV": 3.76, "magnetic_order": "none"}, "notes_on_the_results": {"notes": ["Spin–orbit coupling doesn't change the gap in r²SCAN on this structure, and so is taken not to change HSE06's."]}, "run_times": {"this_property": ["HSE06 single point with band energies (64 atoms, 12 k-points, bands at 6 k-points): 29 s on 32 vCPUs (AMD EPYC).", "r²SCAN single point, 2 runs (64 atoms): 8 s (16 k-points) and 17 s (60 k-points) on 16 vCPUs (AMD EPYC).", "r²SCAN single point with band energies, 3 runs (64 atoms, 16 k-points): from 14 s (bands at 10 k-points) to 28 s (bands at 75 k-points) on 16 vCPUs (AMD EPYC), summing to 60 s.", "r²SCAN+SOC single point with band energies (64 atoms, 16 k-points, with a search for the band edges over many further k-points): 30 s on 16 vCPUs (AMD EPYC).", "Together these used 46 vCPU-minutes.", "Of these, the runs added for a study of the band edges with spin–orbit coupling (methods run: r²SCAN, r²SCAN+SOC) used 31 vCPU-minutes.", "A calculation may also rest on runs that weren't added for it."]}}